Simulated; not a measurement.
{"fragment": "RuO4", "formula": "RuO4", "covered_by": "Si*, 12 in the cell, or 11.8 a nm²", "face": "Ru(0001)", "about": "Part of a network of reactions for the thermal atomic layer deposition of Ru on itself. The slab was cut from the crystal at rev-vdW-DF2's lattice (a = 2.711, c = 4.276 Å), and is 6.4 Å thick, with its lowest 50% of atoms held. In rev-vdW-DF2's tests of this slab with Cl, CO and an adatom, a finer k-mesh than the energies' moved an energy of adsorption by up to 0.01 eV (0.5%), a wider cell (where the site was the same) by 0.01 eV (0.6%), and more held layers by 0.07 eV (3.3%), where the percentages are of those energies' mean size.", "method": "Plane-wave PAW DFT in our DFT code. rev-vdW-DF2 made the structures and vibrations, from starts that learned potentials proposed, and r²SCAN+rVV10, optB88-vdW and RPBE are single points on those structures. optB88-vdW is close kin to rev-vdW-DF2, so their agreement shows little. RPBE has no dispersion, so it binds large fragments too weakly, to the slab and to each other. A star marks what is adsorbed. Energies are electronic, with no zero-point energy unless they say so. PET-MAD ran with D3 dispersion. The slab is Ru64, with its lowest 32 atoms held, in a cell of 1.02 nm² by 22.5 Å, with a dipole correction. Its k-mesh is 2×2 shifted for structures and 3×3 shifted for energies, which are extrapolated from a Gaussian smearing of 0.2 eV. Each energy had a search for lower electronic states. rev-vdW-DF2's also tested for a magnet, and the other methods have spin only where it found one. In a bond or a structure the slab's atoms are marked (s) and the layer's (l), and z is from the slab's highest atom under the layer alone. Atoms count as bonded within 1.22 times the sum of their covalent radii plus 0.1 Å, and hollows of different stacking aren't told apart. Wavenumbers are with the slab held still, so by the reduced mass the stretch of a bond to one of its atoms is too low, by up to about half where that atom is much the lighter. The layer is held still too, so the stretch of a heavy atom's bond to one of its light atoms can be several times too low. The layer serves as the surface. Its atoms stay near their places in the lowest arrangement found in which all touch the slab, and none of the slab's moves by over about 1.8 Å. Each energy is taken against that layer alone. Whatever the equation names is added to the whole layer. Whether such a layer would form, or last at a process's temperature, isn't tested here.", "the_layer_alone_in_rev-vdW-DF2": {"copies_by_their_bonds": {"Si to 3 Ru": 12}, "contacts_of_bonding_length_between_copies": {"Si–Si": 16}}, "known_errors": ["Against 9 binding energies of H, O and small molecules on Ru, Rh and Ir, derived from measurements, the mean absolute error was 0.33 eV (29% of the mean size) in rev-vdW-DF2, 0.49 (43%) in r²SCAN+rVV10, 0.33 (29%) in optB88-vdW and 0.29 (25%) in RPBE. In rev-vdW-DF2, all of them were too strong. RPBE's error is mostly that of NH₃ and two alkanes, which it binds too weakly or not at all. In rev-vdW-DF2, 7 differences between them of over 0.2 eV (0.61 on average) were 25% off, and 100% had the right sign. So rev-vdW-DF2 missed our pass mark (0.2 eV and 25%, with differences under 50% off and 85% right in sign). Trends between faces are barely tested. No measured case had a halogen, a precursor or a large ligand, or was on Mo or a compound.", "In all 26 whole reactions that were checked against tabulated enthalpies (of metal halides, carbonyls and RuO₄), all four methods put the way from the gaseous precursor to the film too far uphill, by a mean 1.6 to 1.9 eV a molecule (47% to 57% of the mean size). Their spread doesn't show this error, and how it's shared among the steps is unknown.", "That check is of clean faces. Among spectators only two values were checked, water's binding among O on Ru and CO's barrier to burning among O on Rh (with 0.44 of a layer, against the measured 0.5), and the mean absolute error was 0.18 eV (20% of the mean size) in rev-vdW-DF2, 0.33 (37%) in r²SCAN+rVV10, 0.18 (21%) in optB88-vdW and 0.27 (30%) in RPBE. These are too few for a pass.", "A lower arrangement may exist. A fragment that is no step's reactant has seldom had such a start.", "Of 161 random states and tops on covered faces, a search twice as long from another seed found one lower by over 0.1 eV for 29 (18%), by 1.12 eV at most, and only a higher one for 25. It found one for 1 of the 2 that had none.", "In 14 random cases with no spin in the narrower cells, VASP's r²SCAN+rVV10 gave the saddles' heights over their two ends within 0.008 eV of this program's on average (1.0% of their mean size), and 0.04 eV at worst."], "search": "The learned potential PET-MAD relaxed 64 starts, and then 32 changes to the lowest. The starts brought the free molecule down onto the layer, and as that could bond its centre to the surface, 48 more were docked. Another learned potential relaxed the lowest again, with more starts. DFT relaxed 5 of the proposed structures.", "reaction": "RuO4(g) → RuO4*", "its_energy_eV": {"covered": {"rev-vdW-DF2": -8.64, "r²SCAN+rVV10": -10.04, "optB88-vdW": -8.66, "RPBE": -6.96, "range": "3.08 eV, 36% of their mean size (1.40 eV without RPBE)", "signs": "agree"}}, "in_rev-vdW-DF2": {"bonded": "Ru to 1 Ru and 4 Si; O to 2 Si (×2); O to 1 Si (×2)", "bonds_to_the_slab_Å": {"Ru1–Si(l)": [2.44, 2.62, 2.63, 2.65], "Ru1–Ru(s)": [3.01], "O2–Si(l)": [1.76, 1.79], "O3–Si(l)": [1.6], "O4–Si(l)": [1.6], "O5–Si(l)": [1.75, 1.77]}, "own_bonds_Å": {"Ru1–O2": 2.11, "Ru1–O3": 2.04, "Ru1–O4": 2.09, "Ru1–O5": 2.15}, "bader_charge_e": -5.01, "bader_charges_e": {"Ru1": 0.66, "O2": -1.5, "O3": -1.34, "O4": -1.34, "O5": -1.49}, "work_function_eV": {"the_layer_alone": 5.14, "with_it": 5.55}, "structure_Å": "Ru1 0.00 0.00 2.59; O2 2.09 0.29 2.55; O3 0.21 -2.01 2.89; O4 -2.00 -0.49 2.94; O5 0.37 2.12 2.62; Ru(s) 0.31 0.77 -0.30; Si(l) -1.00 1.95 1.52; Si(l) 0.29 -2.26 1.31; Si(l) -2.21 -0.77 1.38; Si(l) 1.71 1.73 1.56; Si(l) 2.87 -0.71 1.34"}, "notes": ["So that value says nothing of the layer's effect, and isn't given."], "doubts": ["Some of these results are doubtful; see the notes after them."], "notes_on_the_results": {"doubts": ["On PET-MAD 13 of 64 starts of RuO4* broke up, so it may split as it lands. Its state is only the lowest that stayed whole."]}, "run_times": ["a search for a fragment's layers with the learned potential PET-MAD (86 atoms): 1,168 s on 16 vCPUs (AMD EPYC).", "anneals by molecular dynamics, and relaxations with a learned potential, and not DFT (76 atoms): 113 s on one shared H100.", "relaxations with a learned potential, and not DFT, 2 runs (76 to 81 atoms): 2 to 23 s each on one shared H100.", "rev-vdW-DF2 relaxation of a slab in our DFT code, 10 runs (76 to 81 atoms): 38 to 128 s each on 16 vCPUs (AMD EPYC).", "rev-vdW-DF2 single point on a slab in our DFT code, with a search for lower electronic states, 3 runs (76 to 81 atoms): 15 to 346 s each on 16 vCPUs (AMD EPYC).", "a search for a fragment's poses with the learned potential PET-MAD (81 atoms): 549 s on 16 vCPUs (AMD EPYC).", "r²SCAN+rVV10 single point on a slab in our DFT code, with a search for lower electronic states, 2 runs (76 to 81 atoms): 104 to 254 s each on 16 vCPUs (AMD EPYC).", "optB88-vdW single point on a slab in our DFT code, with a search for lower electronic states, 2 runs (76 to 81 atoms): 29 to 64 s each on 16 vCPUs (AMD EPYC).", "RPBE single point on a slab in our DFT code, with a search for lower electronic states, 2 runs (76 to 81 atoms): 27 to 36 s each on 16 vCPUs (AMD EPYC).", "rev-vdW-DF2 force constants of an adsorbate by finite differences in our DFT code (81 atoms): 511 s on 16 vCPUs (AMD EPYC)."]}